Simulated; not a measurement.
{"formula": "CdS", "space_group": "R3m", "property": "large polarons", "method": {"name": "r²SCAN+rVV10, by Fröhlich's model and Feynman's solution of it, from the band masses, the Born charges and the vibrations at Γ, with the response to a field in r²SCAN", "program": "dft", "known_error": "In our tests on six simple semiconductors and halides, the electrons' coupling lay within 20% of the value that follows from measurements in five (listed by Devreese, arXiv:cond-mat/0004497) and was half of it in CuCl (whose measured phonon we took from memory), and holes, edges of d or f bands and compounds of Pb, Bi or Po weren't tested."}, "notes": ["Masses are in electron masses, at the polar phonons' energy from each band edge, and α is the Fröhlich coupling. The model leaves out short-range forces, which can trap a carrier whatever its α.", "The remaining notes are on the crystal's structure and ground state.", "The gap in r²SCAN+rVV10 is typically 20 to 30% too narrow, by our tests."], "structure": {"cell": {"a": 4.142, "c": 50.553}, "sites": [["Cd", "3a", 0, 0, 0], ["Cd", "3a", 0, 0, 0.1333], ["Cd", "3a", 0, 0, 0.2666], ["Cd", "3a", 0, 0, 0.4], ["Cd", "3a", 0, 0, 0.5333], ["S", "3a", 0, 0, 0.0502], ["S", "3a", 0, 0, 0.1835], ["S", "3a", 0, 0, 0.3168], ["S", "3a", 0, 0, 0.4502], ["S", "3a", 0, 0, 0.5835]], "relaxed_in": "r²SCAN+rVV10", "starting_structure": "a calculated one from the Alexandria database"}, "values": {"electron_frohlich_coupling": 0.534, "electron_polaron_binding_meV": 20, "electron_polaron_mass_m_e": 0.17, "hole_frohlich_coupling": 1.25, "hole_polaron_binding_meV": 47, "hole_polaron_mass_m_e": 1.5, "mean_longitudinal_polar_phonon_meV": 37}, "ground_state": {"method": "r²SCAN+rVV10", "program": "dft", "energy_above_hull_meV_per_atom": 0, "magnetic_order": "none"}, "notes_on_the_results": {"notes": ["ε∞ is 5.42 and ε₀ is 8.76, and 1/ε∞ − 1/ε₀, as a mean over directions, is 0.0705. The longitudinal polar modes that screen most lie at about 37 meV.", "Electrons, at Γ: the conductivity mass is 0.16, and α uses ⟨√m⟩² = 0.16. Summed over the polar modes, α is 0.53, and with a mean phonon of 37 meV the length √(ħ/2mω) is 25.7 Å. The polaron is bound by 19.9 meV, and its mass is 0.17.", "Holes, at Γ: the conductivity mass is 1.1, and α uses ⟨√m⟩² = 0.85, over 3 bands. Summed over the polar modes, α is 1.25, and with a mean phonon of 37 meV the length √(ħ/2mω) is 11.0 Å. The polaron is bound by 46.9 meV, and its mass is 1.5. By direction and band, the masses run from about 0.14 to 1.9 or more, so one mass stands for them only roughly.", "Each band within 0.12 eV of an edge is calculated out to 0.4 Å⁻¹ from it, and interpolated smoothly between the calculated directions. The conductivity mass is from the carriers' mean squared speed in those bands, by Boltzmann's weights. Their kT is set to two fifths of the phonons' energy, so that a parabolic band's current would be carried at that energy.", "For the coupling and the range of masses, a band is taken as a parabola in each direction, which understates α and the polaron's mass where it flattens further out. Where it doesn't reach the phonons' energy, the parabola is fitted where it comes nearest to that, and is rough. In the coupling, a split-off band counts by its Boltzmann factor at 300 K, or is left out if it's over 0.04 eV away and flat in some direction. A polaron's mass is the conductivity mass times the factor that Feynman's whole solution gives for the ellipsoid that best fits its band."]}, "run_times": {"this_property": ["r²SCAN+rVV10 finite-difference Γ-point phonons with their ground state (10 atoms, 100 k-points): 33 s on 16 vCPUs (AMD EPYC).", "r²SCAN DFPT permittivity and Born charges with their ground state (10 atoms, 100 k-points, further k-points of its own for the field's response): 31 s on 16 vCPUs (AMD EPYC).", "r²SCAN+rVV10 single point with band energies (10 atoms, 49 k-points, bands at 56 k-points): 4 s on 16 vCPUs (AMD EPYC).", "Together these used 18 vCPU-minutes."]}}